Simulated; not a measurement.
{"formula": "LaPd9Au3", "space_group": "C2/m", "property": "Mössbauer parameters", "of": {"nucleus": "197Au"}, "method": {"name": "r²SCAN", "program": "dft", "known_error": "Those of linear gold(I) were 11 to 38% too small, and those of square-planar gold(III) up to 1.9 mm/s off, most of all where the measured one is near zero."}, "notes": ["Spin–orbit coupling is left out, which can move the gradients at and beside Au. In our tests it moved some heavy elements' by next to nothing, and Bi's in Bi₂Se₃ by over half.", "The line was fitted to shifts from −1.47 to +2.45 mm/s, so one outside that range may be further off."], "structure": {"cell": {"a": 5.379, "b": 12.98, "c": 6.972, "beta": 112.22}, "sites": [["La", "2a", 0, 0, 0], ["Pd", "2d", 0, 0.5, 0.5], ["Pd", "8j", 0.1049, 0.3916, 0.2199], ["Pd", "8j", 0.1772, 0.1747, 0.3525], ["Au", "2c", 0, 0, 0.5], ["Au", "4e", 0.25, 0.25, 0]], "relaxed_in": "r²SCAN", "starting_structure": "a calculated one from the Alexandria database"}, "values": {"sites": {"Au1": {"isomer_shift_mm_per_s": null, "quadrupole_splitting_mm_per_s": 1.38, "Vzz_1e21_V_per_m2": 12.4, "asymmetry": 0.52, "Vzz_axis": "along c"}, "Au2": {"isomer_shift_mm_per_s": null, "quadrupole_splitting_mm_per_s": 1.45, "Vzz_1e21_V_per_m2": 12.6, "asymmetry": 0.71, "Vzz_axis": "at 65° to its shortest bond (to Pd)"}}}, "ground_state": {"method": "r²SCAN", "program": "dft", "energy_above_hull_meV_per_atom": 52, "magnetic_order": "none"}, "notes_on_the_results": {"notes": ["The parameters are for atoms at rest. Velocities are for the γ ray of 77.3 keV. The splitting has the sign of eQVzz, for the ground level's tabulated quadrupole moment Q of +547 mb (Stone, IAEA, INDC(NDS)-0833, 2021). A site's number counts its element's sites in the structure's order.", "At Au1 the isomer shift comes out as +2.62 mm/s.", "At Au2 the isomer shift comes out as +2.17 mm/s.", "By Löwdin's projections in the DFT code, Au1's d orbitals hold 9.66 electrons, and dxy + dx²−y² − (dxz + dyz)/2 − dz² is −0.02, with z along the axis of Vzz; Au2's d orbitals hold 9.67 electrons, and dxy + dx²−y² − (dxz + dyz)/2 − dz² is −0.02, with z along the axis of Vzz. These counts move charge from anions to cations, so they compare only between sites with like neighbours, and to about 0.03 electron. A positive imbalance makes Vzz more positive, but uneven p orbitals, which aren't counted, often outweigh it.", "The isomer shift is against a source in Pt, from the density at the nucleus by a straight line that is fitted to the measured shifts of 12 sites. It misses those by nearly a fifth of their range, so the shift isn't given as a value."]}, "run_times": {"this_property": ["r²SCAN single point with electric field gradients (13 atoms, 900 k-points): 56 s on 16 vCPUs (Intel Xeon).", "r²SCAN single point with electric field gradients on a coarser k-mesh as a check (13 atoms, 384 k-points): 2.2 min on 4 vCPUs (Intel Xeon).", "r²SCAN single point (13 atoms, 384 k-points): 33 s on 16 vCPUs (Intel Xeon).", "Together these used 33 vCPU-minutes."]}}